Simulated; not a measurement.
{"formula": "NdHO", "space_group": "P4/nmm", "property": "surface energy and band edges", "of": {"face": "(2 0 1)", "termination": "H3O3, with HO at 0.16 Å beneath it as cut"}, "method": {"name": "r²SCAN on a slab, with HSE06 for the band edges that are marked so", "program": "our DFT code", "known_error": "In our tests on ten faces, ionisation energies were on average 0.4 eV off in HSE06 and 0.8 in r²SCAN, and up to 1.1 and 1.7 too low (MgO), and seven faces' affinities 0.3 and 0.4 eV off on average, and up to 0.9 and 1.2; the surface energy is untested."}, "notes": ["The cut breaks 7.4 Nd–H (2.43 to 2.54 Å) and 7.4 Nd–O (2.34 to 2.40 Å) bonds per nm², for the two new faces together.", "The band edges leave out the 4f levels of Nd, which may really lie in the gap and set the ionisation energy or the affinity.", "The slab is bare and stoichiometric. A learned potential (PET-OMat) chose its cut and starting positions, from which r²SCAN relaxed it, with its middle held. A reconstruction may have been missed.", "The remaining notes are on the crystal's structure and ground state.", "A real form can lie above another if it is made at high pressure or temperature. DFT can also misrank two forms, as r²SCAN puts rutile above anatase, and hcp Co above bcc.", "Nd is calculated as trivalent, with its 4f electrons held in the core, so their moment and levels are left out. Its PAW file is pslibrary's, regenerated with an added f projector that was set by agreement with VASP.", "The gap in r²SCAN is usually too narrow, but the 4f levels that are left out, above all Pr's and Tb's, can really lie inside a wide gap, and make the real one narrower still."], "caution": "The crystal's structure or ground state is in some doubt; see the notes after the results.", "values": {"surface_energy_J_per_m2": 0.73, "ionisation_energy_eV": 5.3, "electron_affinity_eV": 2.94, "ionisation_energy_hse06_eV": 5.67, "electron_affinity_hse06_eV": 2.67, "gap_at_face_eV": 2.35, "tensile_surface_stress_averaged_over_directions_N_per_m": 1.2, "outer_atoms_move_out_from_slab_middle_A": {"H": 0.1, "O": -0.16}}, "structure": {"origin_choice": 2, "cell": {"a": 7.894, "c": 5.575}, "sites": [["Nd", "2a", 0.75, 0.25, 0], ["Nd", "2c", 0.25, 0.25, 0.0538], ["Nd", "4e", 0, 0, 0.5], ["O", "8i", 0.25, 0.5147, 0.2561], ["H", "8i", 0.25, 0.0206, 0.7529]], "relaxed_in": "r²SCAN", "starting_structure": "a calculated one from the Materials Project", "slab": {"atoms": 144, "thickness_A": 19.3, "surface_cell": {"a": 7.89, "b": 13.66, "gamma": 90.0}}}, "ground_state": {"method": "r²SCAN", "program": "our DFT code", "energy_above_hull_meV_per_atom": 25, "magnetic_order_without_4f_moments": "none"}, "notes_on_the_results": {"notes": ["The remaining notes are on the crystal's structure and ground state.", "The crystal lies 25 meV per atom above another structure of this formula, one from our own calculations in space group P-62m."]}, "run_times": {"this_property": ["The learned potential PET-OMat, first guess at the structure, which DFT may not use (24 atoms): 7 s on 4 vCPUs (Intel Xeon).", "The learned potential PET-OMat, screening and relaxations of candidate slabs, 3 runs (at most 128 atoms): from 75 s (1 face) to 6.0 min (12 faces) on 16 vCPUs, summing to 9.6 min.", "Our DFT code, r²SCAN relaxation in a fixed cell, 6 runs (cell with vacuum): from 22 s (48 atoms, 9 k-points, 6 steps) to 1.8 min (144 atoms, 6 k-points, 4 steps) on 16 vCPUs (AMD EPYC), summing to 5.1 min.", "Our DFT code, r²SCAN single point, 10 runs (cell with vacuum): from 16 s (72 atoms, 4 k-points) to 78 s (120 atoms, 9 k-points) on 16 vCPUs (AMD EPYC), summing to 6.2 min.", "Our DFT code, r²SCAN single point, 4 runs: from 15 s (24 atoms, 48 k-points) to 42 s (48 atoms, 6 k-points, cell with vacuum) on 4 vCPUs (AMD EPYC), summing to 93 s.", "Our DFT code, r²SCAN single point with band energies, 3 runs (cell with vacuum): from 59 s (72 atoms, 12 k-points, bands at 22 k-points) to 2.8 min (144 atoms, 6 k-points, bands at 14 k-points) on 16 vCPUs (AMD EPYC), summing to 5.5 min.", "Our DFT code, r²SCAN single point with band energies (24 atoms, 36 k-points, bands at 1 k-point): 10 s on 4 vCPUs (AMD EPYC).", "Our DFT code, HSE06 single point with band energies (24 atoms, 36 k-points, bands at 1 k-point): 94 s on 16 vCPUs (AMD EPYC).", "Our DFT code, HSE06 single point (96 atoms, 2 k-points, cell with vacuum): 13 min on 32 vCPUs (AMD EPYC).", "Our DFT code, HSE06 single point, 2 runs (cell with vacuum): 12 min (48 atoms, 6 k-points) and 29 min (72 atoms, 4 k-points) on 16 vCPUs (AMD EPYC).", "Together these used 26 vCPU-hours.", "These runs were for 3 cuts of its faces together."]}}